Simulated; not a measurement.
{"formula": "CeCuSn", "space_group": "P6_3mc", "property": "Bader charges", "method": {"name": "r²SCAN, with Bader's analysis of the density", "program": "our DFT code", "known_error": "In our tests on over 100 crystals, our DFT code's and VASP's mean charges of an element differed by 0.01 e in the median, and by about 0.3 e at most, in perchlorates, where our DFT code's match a calculation with all the electrons."}, "notes": ["A Bader charge is not an oxidation state: in a salt it's usually smaller, and in an alloy it also counts how the atoms share the space.", "Our own script averages the atoms' charges, and gives any maximum of the density on a bond between two like atoms of a non-metal or metalloid to those atoms.", "Electrons between the atoms, as in an electride, count as an atom's unless the density has a maximum there.", "The values leave out spin–orbit coupling.", "The remaining notes are on the crystal's structure and ground state.", "r²SCAN leaves the 4f electron of trivalent Ce at the Fermi level, which can make an insulator a metal. A partly filled 4f shell has several states in r²SCAN, and a calculation can end in one that is up to 0.1 eV per atom above the lowest.", "r²SCAN can give a metal moments that are too large, or that the real one lacks, and can choose the wrong order."], "structure": {"cell": {"a": 4.594, "c": 7.778}, "sites": [["Ce", "2a", 0, 0, 0], ["Cu", "2b", "1/3", "2/3", 0.2006], ["Sn", "2b", "1/3", "2/3", 0.7661]], "relaxed_in": "r²SCAN", "starting_structure": "a calculated one from the Materials Project"}, "values": {"mean_charges_e": {"Ce": 1.42, "Cu": -0.53, "Sn": -0.89}, "mean_basin_volumes_Å3": {"Ce": 22.2, "Cu": 19.1, "Sn": 29.8}}, "ground_state": {"method": "r²SCAN", "program": "our DFT code", "energy_above_hull_meV_per_atom": 0, "magnetic_order": "antiferromagnetic"}, "run_times": {"this_property": ["Our DFT code, r²SCAN single point with Bader charges (12 atoms, 504 k-points, spin-polarised): 2.9 min on 16 vCPUs (AMD EPYC)."]}}